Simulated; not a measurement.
{"series": "2 H at the O vacancy of amorphous Al₂O₃ in a stack of amorphous Al₂O₃ on β-Ga₂O₃(-201), by its depth at interface 1, β-Ga₂O₃(-201) under amorphous Al₂O₃", "what_changes": "its depth, and with it the local bonds and strain, which differ from site to site", "about": "These values are gathered from the members' own records, and the series may have further members that aren't given here. A pair of members is compared in the methods that have both. The methods disagree on it if two put it in opposite orders, each by more than any stated margin, and it's otherwise too close to tell if one is within that margin. Signs are counted likewise. A percentage is null where the mean size is within the margin. Agreement between methods doesn't show that they're right.", "quantities": [{"quantity": "the binding energy against the free atoms or radicals, in eV, with the Fermi level at mid-gap in β-Ga₂O₃", "methods_and_checks": ["Plane-wave PAW DFT, with waves that fade out about a cutoff of 510 eV and end at 561, the one k-point (¼, ¼, ¼) and 0.01 eV of Gaussian smearing. The meta-GGA r²SCAN and the screened hybrid HSE06 each relaxed all the atoms, at a fixed lattice. The learned potential PET-MAD proposed the forms. Each defect is in its lowest held charge, and a group such as OH is whole unless a note says otherwise. A layer's band edges are calculated apart, in the same functional on a k-mesh, and lined up by the potential at its inner atoms. They are the bulk material's, and lack a thin layer's confinement, though a monolayer's are those of the lone sheet. A crystal's have r²SCAN's shift from spin–orbit coupling, which nothing else has, and a glass's lie in the tails of its bands. Against 10 measured activation energies of H₂'s reaction with dangling bonds and of the H's loss, with zero-point terms, HSE06 was 0.35 eV off on average (16% of their size). That missed our marks, but beat predicting no change between like cases. The others' mean misses were: HISS 0.36 eV (17%), r²SCAN 0.39 eV (18%). At the Si and Ge of a channel, its barriers counted from H₂ in the gas were on average 0.33 eV too low (21%), and its energies to free an H atom 0.48 eV too high (18%). Some of the measured barriers count from H₂ dissolved in the oxide, which could move that first error by 0.1 eV (6%) either way. Those are all in Si, SiGe, SiC or SiO₂, and no other material's, passivant's or step's energy was checked. r²SCAN's anharmonic X–H stretches were on average 2.6% from 12 measured ones, some of them on free surfaces. That failed our check, as it did no better between like cases than predicting no change. Against 10 measured levels of dangling bonds at Si and SiC under SiO₂, HSE06 was 0.58 eV off on average (28% of the gap). That failed our check, as it did no better between like cases than predicting no change. On Si its +1/0 levels were on average 0.31 eV too low (28%), and its 0/−1 levels 0.13 eV too high (12%). On SiC those of a C adatom over a second-layer C, which may not be the measured centre, were 2.01 eV too high (62%). Against 46 measured levels of main-group defects in bulk crystals, placed in the middle of such stacks' channels, HSE06 gave a value for 43, and was 0.13 eV off on average (7% of the gap). That missed our marks, but beat predicting no change between like cases. Against 24 measured levels of transition metals placed likewise, HSE06 was 0.18 eV off on average (13% of the gap). That passed our check. Against 9 measured levels in insulators, which are less surely assigned, HSE06 gave a value for 7, and was 0.54 eV off on average (8% of the insulator's calculated gap), mostly too low. That missed our marks, but beat predicting no change between like cases. Against 36 measured valence offsets at insulators, HSE06 was 0.73 eV off on average (36% of their size), mostly too low. That missed our marks, but beat predicting no change between like cases. HSE06's isotropic hyperfine couplings were a median of 22% from 9 measured ones. That missed our marks, but beat predicting no change between like cases. For amorphous Al₂O₃ on β-Ga₂O₃(-201), the HSE06 barrier for holes from β-Ga₂O₃ into amorphous Al₂O₃, as a mean over its interfaces, is 0.77 eV (14% of the latter layer's calculated gap) under the median of 3 laboratories' measurements, which span 0.8 eV. On amorphous Al₂O₃ on β-Ga₂O₃(-201): The Al₂O₃ has partly ordered, following the crystal, with its O in five planes, so it is no true glass, though its band edges are taken as the glass's."], "members": [{"member": "at a depth of 1.1 Å (O253, which was bonded to three Al)", "note": "At mid-gap HSE06 has the charge +2 when bare, and +2 with the passivant. In HSE06's charge +4 the passivant has left the vacancy's neighbours, and bonds only to O221 and O250. That charge's energies and levels are those of the open vacancy with the passivant beside it. With the passivant: In r²SCAN charge +4 lies 1.21 eV lower, by its relaxation alone, once the defect has moved to a site nearby, which isn't counted here. With the passivant: In HSE06 these atoms have left their sites in the clean stack, by up to 1.8 Å: in charge +4 and +2, Al161. The energies and levels of such a charge include that rearrangement.", "HSE06": 5.22, "HISS": 5.38, "r²SCAN": 5.27}, {"member": "at a depth of 1.4 Å (O264, which was bonded to three Al)", "note": "At mid-gap HSE06 has the charge +2 when bare, and +4 with the passivant. In HSE06's charge +4 the passivant has left the vacancy's neighbours, and bonds only to O234 and O269. That charge's energies and levels are those of the open vacancy with the passivant beside it. With the passivant: In charge +1 the atoms ended in different forms in HSE06 and r²SCAN, so part of their difference is one of structure.", "HSE06": 6.36, "HISS": 6.58, "r²SCAN": 5.92}, {"member": "at a depth of 3.1 Å (O211, which was bonded to three Al)", "note": "At mid-gap HSE06 has the charge +2 when bare, and +4 with the passivant. In HSE06's charge +4 the passivant has left the vacancy's neighbours, and bonds only to O248 and O261. That charge's energies and levels are those of the open vacancy with the passivant beside it. With the passivant: In charge +2 the atoms ended in different forms in HSE06 and r²SCAN, so part of their difference is one of structure.", "HSE06": 6.11, "HISS": 6.42, "r²SCAN": 5.49}, {"member": "at a depth of 5.0 Å (O270, which was bonded to three Al)", "note": "At mid-gap HSE06 has the charge +2 when bare, and +4 with the passivant. In HSE06's charge +4 the passivant has left the vacancy's neighbours, and bonds only to O259 and O234. That charge's energies and levels are those of the open vacancy with the passivant beside it.", "HSE06": 6.64, "HISS": 6.89, "r²SCAN": 6.07}], "agreement": {"margin": 0.05, "all methods": {"on_each_member's_sign": {"agree": 4, "disagree": 0}, "on_each_pair's_order": {"agree": 6, "disagree": 0}}, "HISS against HSE06": {"on_each_member's_sign": {"agree": 4, "disagree": 0}, "on_each_pair's_order": {"agree": 6, "disagree": 0}, "mean_difference": 0.235, "mean_absolute_difference_as_percent_of_the_mean_size": 3.9, "mean_absolute_difference_in_changes_between_members_as_percent_of_their_mean_size": 10.6}, "r²SCAN against HSE06": {"on_each_member's_sign": {"agree": 4, "disagree": 0}, "on_each_pair's_order": {"agree": 6, "disagree": 0}, "mean_difference": -0.395, "mean_absolute_difference_as_percent_of_the_mean_size": 6.9, "mean_absolute_difference_in_changes_between_members_as_percent_of_their_mean_size": 47.5}}}, {"quantity": "the energy that passivation takes up, in eV, with atoms exchanged with their elements and the Fermi level at mid-gap in β-Ga₂O₃"}, {"quantity": "the level +4/+2 with the passivant, in eV over the valence edge of β-Ga₂O₃", "methods_and_checks": ["Plane-wave PAW DFT, with waves that fade out about a cutoff of 510 eV and end at 561, the one k-point (¼, ¼, ¼) and 0.01 eV of Gaussian smearing. The meta-GGA r²SCAN and the screened hybrid HSE06 each relaxed all the atoms, at a fixed lattice. The learned potential PET-MAD proposed the forms. Each defect is in its lowest held charge, and a group such as OH is whole unless a note says otherwise. A layer's band edges are calculated apart, in the same functional on a k-mesh, and lined up by the potential at its inner atoms. They are the bulk material's, and lack a thin layer's confinement, though a monolayer's are those of the lone sheet. A crystal's have r²SCAN's shift from spin–orbit coupling, which nothing else has, and a glass's lie in the tails of its bands. Against 10 measured activation energies of H₂'s reaction with dangling bonds and of the H's loss, with zero-point terms, HSE06 was 0.35 eV off on average (16% of their size). That missed our marks, but beat predicting no change between like cases. The others' mean misses were: HISS 0.36 eV (17%), r²SCAN 0.39 eV (18%). At the Si and Ge of a channel, its barriers counted from H₂ in the gas were on average 0.33 eV too low (21%), and its energies to free an H atom 0.48 eV too high (18%). Some of the measured barriers count from H₂ dissolved in the oxide, which could move that first error by 0.1 eV (6%) either way. Those are all in Si, SiGe, SiC or SiO₂, and no other material's, passivant's or step's energy was checked. r²SCAN's anharmonic X–H stretches were on average 2.6% from 12 measured ones, some of them on free surfaces. That failed our check, as it did no better between like cases than predicting no change. Against 10 measured levels of dangling bonds at Si and SiC under SiO₂, HSE06 was 0.58 eV off on average (28% of the gap). That failed our check, as it did no better between like cases than predicting no change. On Si its +1/0 levels were on average 0.31 eV too low (28%), and its 0/−1 levels 0.13 eV too high (12%). On SiC those of a C adatom over a second-layer C, which may not be the measured centre, were 2.01 eV too high (62%). Against 46 measured levels of main-group defects in bulk crystals, placed in the middle of such stacks' channels, HSE06 gave a value for 43, and was 0.13 eV off on average (7% of the gap). That missed our marks, but beat predicting no change between like cases. Against 24 measured levels of transition metals placed likewise, HSE06 was 0.18 eV off on average (13% of the gap). That passed our check. Against 9 measured levels in insulators, which are less surely assigned, HSE06 gave a value for 7, and was 0.54 eV off on average (8% of the insulator's calculated gap), mostly too low. That missed our marks, but beat predicting no change between like cases. Against 36 measured valence offsets at insulators, HSE06 was 0.73 eV off on average (36% of their size), mostly too low. That missed our marks, but beat predicting no change between like cases. HSE06's isotropic hyperfine couplings were a median of 22% from 9 measured ones. That missed our marks, but beat predicting no change between like cases. For amorphous Al₂O₃ on β-Ga₂O₃(-201), the HSE06 barrier for holes from β-Ga₂O₃ into amorphous Al₂O₃, as a mean over its interfaces, is 0.77 eV (14% of the latter layer's calculated gap) under the median of 3 laboratories' measurements, which span 0.8 eV. On amorphous Al₂O₃ on β-Ga₂O₃(-201): The Al₂O₃ has partly ordered, following the crystal, with its O in five planes, so it is no true glass, though its band edges are taken as the glass's."], "members": [{"member": "at a depth of 1.1 Å (O253, which was bonded to three Al)", "note": "In HSE06's charge +4 the passivant has left the vacancy's neighbours, and bonds only to O221 and O250. That charge's energies and levels are those of the open vacancy with the passivant beside it. With the passivant: In r²SCAN charge +4 lies 1.21 eV lower, by its relaxation alone, once the defect has moved to a site nearby, which isn't counted here. With the passivant: In HSE06 these atoms have left their sites in the clean stack, by up to 1.8 Å: in charge +4 and +2, Al161. The energies and levels of such a charge include that rearrangement.", "HSE06": 1.9, "HISS": 2.51, "TASK": 1.0, "r²SCAN": 0.97}, {"member": "at a depth of 1.4 Å (O264, which was bonded to three Al)", "note": "In HSE06's charge +4 the passivant has left the vacancy's neighbours, and bonds only to O234 and O269. That charge's energies and levels are those of the open vacancy with the passivant beside it. With the passivant: In charge +1 the atoms ended in different forms in HSE06 and r²SCAN, so part of their difference is one of structure.", "HSE06": 2.4, "HISS": 3.06, "TASK": 1.43, "r²SCAN": 1.45}, {"member": "at a depth of 3.1 Å (O211, which was bonded to three Al)", "note": "In HSE06's charge +4 the passivant has left the vacancy's neighbours, and bonds only to O248 and O261. That charge's energies and levels are those of the open vacancy with the passivant beside it. With the passivant: In charge +2 the atoms ended in different forms in HSE06 and r²SCAN, so part of their difference is one of structure.", "HSE06": 2.81, "HISS": 3.58, "TASK": 1.72, "r²SCAN": 1.82}, {"member": "at a depth of 5.0 Å (O270, which was bonded to three Al)", "note": "In HSE06's charge +4 the passivant has left the vacancy's neighbours, and bonds only to O259 and O234. That charge's energies and levels are those of the open vacancy with the passivant beside it.", "HSE06": 3.34, "HISS": 4.04, "TASK": 2.58, "r²SCAN": 2.4}], "agreement": {"margin": 0.05, "HISS against HSE06": {"on_each_member's_sign": {"agree": 4, "disagree": 0}, "on_each_pair's_order": {"agree": 6, "disagree": 0}, "mean_difference": 0.685, "mean_absolute_difference_as_percent_of_the_mean_size": 26.2, "mean_absolute_difference_in_changes_between_members_as_percent_of_their_mean_size": 11.0}, "TASK against HSE06": {"on_each_member's_sign": {"agree": 4, "disagree": 0}, "on_each_pair's_order": {"agree": 6, "disagree": 0}, "mean_difference": -0.93, "mean_absolute_difference_as_percent_of_the_mean_size": 35.6, "mean_absolute_difference_in_changes_between_members_as_percent_of_their_mean_size": 22.4}, "r²SCAN against HSE06": {"on_each_member's_sign": {"agree": 4, "disagree": 0}, "on_each_pair's_order": {"agree": 6, "disagree": 0}, "mean_difference": -0.952, "mean_absolute_difference_as_percent_of_the_mean_size": 36.5, "mean_absolute_difference_in_changes_between_members_as_percent_of_their_mean_size": 4.0}}}]}